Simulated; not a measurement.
{"formula": "YInS3", "space_group": "Ama2", "property": "large polarons", "method": {"name": "r²SCAN+rVV10, by Fröhlich's model and Feynman's solution of it, from the band masses, the Born charges and the vibrations at Γ, with the response to a field in r²SCAN", "program": "dft", "known_error": "In our tests on six simple semiconductors and halides, the electrons' coupling lay within 20% of the value that follows from measurements in five (listed by Devreese, arXiv:cond-mat/0004497) and was half of it in CuCl (whose measured phonon we took from memory), and holes, edges of d or f bands and compounds of Pb, Bi or Po weren't tested."}, "notes": ["Spin–orbit coupling is left out. Where an edge is made of the levels of In, other than s levels, it can change that carrier's mass severalfold, and the other values change with the mass.", "Masses are in electron masses, at the polar phonons' energy from each band edge, and α is the Fröhlich coupling. The model leaves out short-range forces, which can trap a carrier whatever its α.", "Here k is in the reciprocal vectors of the cell that is given.", "The remaining notes are on the crystal's structure and ground state.", "The gap in r²SCAN+rVV10 is typically 20 to 30% too narrow, by our tests."], "caution": "Some of these results are doubtful; see the notes after them.", "values": {"electron_frohlich_coupling": 1.61, "electron_polaron_binding_meV": 60, "electron_polaron_mass_m_e": 0.96, "hole_frohlich_coupling": 1.97, "hole_polaron_binding_meV": 77, "hole_polaron_mass_m_e": 1.7, "mean_longitudinal_polar_phonon_meV": 37}, "structure": {"cell": {"a": 4.044, "b": 20.574, "c": 6.527}, "sites": [["Y", "4b", 0.25, 0.1706, 0], ["In", "4b", 0.25, 0.3838, 0.0576], ["S", "4b", 0.25, 0.0697, 0.7198], ["S", "4b", 0.25, 0.2763, 0.2554], ["S", "4b", 0.25, 0.3911, 0.6892]], "relaxed_in": "r²SCAN+rVV10", "starting_structure": "a guess, made by putting other elements into a known structure and scaling its cell"}, "ground_state": {"method": "r²SCAN+rVV10", "program": "dft", "energy_above_hull_meV_per_atom": 71, "magnetic_order": "none"}, "notes_on_the_results": {"notes": ["ε∞ is 5.07 and ε₀ is 9.65, and 1/ε∞ − 1/ε₀, as a mean over directions, is 0.0922. The longitudinal polar modes that screen most lie between 29 and 47 meV.", "Electrons, at a point near k = (0, 0.26, 0): the conductivity mass is 0.61, and α uses ⟨√m⟩² = 0.82. Summed over the polar modes, α is 1.61, and with a mean phonon of 36 meV the length √(ħ/2mω) is 11.3 Å. The polaron is bound by 59.7 meV, and its mass is 0.96. With the band's anisotropy, the coupling adds to the polaron's mass, to first order, as α = 2.33 would in a round band. By direction and band, the masses run from about 0.30 to 34 or more, so one mass stands for them only roughly. The band is no ellipsoid, and by a rough estimate its warping could change the polaron's mass by a tenth to a fifth.", "Holes, at Γ: the conductivity mass is 1.1, and α uses ⟨√m⟩² = 1.2. Summed over the polar modes, α is 1.97, and with a mean phonon of 38 meV the length √(ħ/2mω) is 9.0 Å. The polaron is bound by 76.8 meV, and its mass is 1.7. With the band's anisotropy, the coupling adds to the polaron's mass, to first order, as α = 2.55 would in a round band. By direction and band, the masses run from about 0.41 to 3.4 or more, so one mass stands for them only roughly.", "Each band within 0.12 eV of an edge is calculated out to 0.4 Å⁻¹ from it, and interpolated smoothly between the calculated directions. The conductivity mass is from the carriers' mean squared speed in those bands, by Boltzmann's weights. Their kT is set to two fifths of the phonons' energy, so that a parabolic band's current would be carried at that energy.", "For the coupling and the range of masses, a band is taken as a parabola in each direction, which understates α and the polaron's mass where it flattens further out. Where it doesn't reach the phonons' energy, the parabola is fitted where it comes nearest to that, and is rough. In the coupling, a split-off band counts by its Boltzmann factor at 300 K, or is left out if it's over 0.04 eV away and flat in some direction. A polaron's mass is the conductivity mass times the factor that Feynman's whole solution gives for the ellipsoid that best fits its band.", "In this method a strain lowers the structure's energy, so it is mechanically unstable, and these values are for it undistorted."]}, "run_times": {"this_property": ["r²SCAN+rVV10 finite-difference Γ-point phonons with their ground state (10 atoms, 60 k-points): 98 s on 16 vCPUs (Intel Xeon).", "r²SCAN DFPT permittivity and Born charges with their ground state (10 atoms, 60 k-points, further k-points of its own for the field's response): 17 s on 16 vCPUs (Intel Xeon).", "r²SCAN+rVV10 single point with band energies, 2 runs (10 atoms, 36 k-points): 14 s (bands at 99 k-points) and 14 s (bands at 56 k-points) on 16 vCPUs (Intel Xeon).", "r²SCAN+rVV10 single point with band energies (10 atoms, 36 k-points, bands at 1 k-point): 13 s on 4 vCPUs (Intel Xeon).", "r²SCAN+rVV10 single point with band energies (10 atoms, 36 k-points, bands at 169 k-points): 77 s on 4 vCPUs (Intel Xeon).", "Together these used 44 vCPU-minutes."]}}